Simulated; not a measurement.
{"formula": "Y2S3", "space_group": "Pnma", "property": "doping limits", "method": {"name": "r²SCAN supercells of the charged native defects, at one k-point, corrected for their size, and set against HSE06's band edges", "program": "VASP 6.6.1, with our DFT code for the band edges and the permittivity, and pydefect 0.10.1 for the correction", "known_error": "Where two crystals' limits differed by 0.75 eV or more, the one with the lower value had reached the higher measured carrier density in 26 of 26 p-type pairs, mostly against three oxides, and 36 of 47 n-type ones, and in wide gaps the limits can be too hopeful by 0.7 eV or more."}, "notes": ["The limits are from vacancies of Y and S; interstitial Y and S; the antisites S on Y and Y on S. Net charges are in brackets, with any spin. With its electrons paired, each is taken at its usual charges, or, if it has none, at growing charges of both signs, up to one that is too great for it, and beyond 4 only as far as its ions' full charges lead. Unpaired electrons are tried where one of those states has a level for them. A listed state needn't be the defect's stable one anywhere in the gap, and at a high charge may include carriers that the host traps beside it. The supercell has 60 atoms, and its images lie 10.5 Å apart. There, at one mean-value k-point, away from Γ, VASP relaxed 68 defect structures with PBEsol, and then, with r²SCAN, each defect's best at each charge that it held. A relaxation stops, often at its first step in the second functional, once it is predicted to gain under 4 meV more in the first or 8 meV in the second, and that gain is counted. One that runs out of steps may have up to 50 meV left. The size correction (after Kumagai and Oba) uses a static permittivity of 16.5 to 18.2 by axis.", "A limit is the Fermi level at which the first of these native defects costs nothing, and says nothing of whether a dopant dissolves or is shallow.", "The remaining notes are on the crystal's structure and ground state.", "A real form can lie above another if it is made at high pressure or temperature. DFT can also misrank two forms, as r²SCAN puts rutile above anatase, and hcp Co above bcc."], "caution": "Some of these results are doubtful; see the notes after them.", "values": {"host_band_gap_eV": 1.45, "p_type_limit_above_valence_band_eV": 0.18, "n_type_limit_below_conduction_band_eV": -1.31, "growth_for_these_limits": "the best for each doping"}, "structure": {"cell": {"a": 10.638, "b": 3.872, "c": 10.512}, "sites": [["Y", "4c", 0.0099, 0.25, 0.1869], ["Y", "4c", 0.1916, 0.25, 0.5046], ["S", "4c", 0.1188, 0.25, 0.9445], ["S", "4c", 0.273, 0.25, 0.1949], ["S", "4c", 0.4535, 0.25, 0.8729]], "relaxed_in": "r²SCAN", "starting_structure": "a calculated one from the Materials Project"}, "ground_state": {"method": "r²SCAN", "program": "our DFT code", "energy_above_hull_meV_per_atom": 17, "magnetic_order": "none"}, "notes_on_the_results": {"notes": ["Aligned by the mean electrostatic potential, HSE06's valence-band top lies 0.37 eV below r²SCAN's, and its conduction-band bottom 0.08 eV above r²SCAN's, whose gap is 1.00 eV with the supercell's settings. The chemical potentials are bounded by the crystal's competing phases, calculated in our DFT code with r²SCAN at 0 K. Any lower form of its own formula is ignored.", "p-type limit: 0.18 eV, counted from the valence-band top into the gap. With the Fermi level there, the S vacancy (2+) costs nothing. By HSE06's edges that is too near the edge to tell whether p-type doping is hindered. This is in the growth that favours p-type doping most, with chemical potentials, counted from the elements at 0 K, of −5.88 eV for Y and −0.07 eV for S, in equilibrium with solid YS₂ from OQMD. The limit depends on how stable solid YS₂ really is, for which only a predicted structure was used.", "In that growth, with the Fermi level at the valence-band top, the formation energies, in the order in which the donors would pin it, are −0.37 eV for the S vacancy (2+), 2.44 eV for Y on S (5+), 2.53 eV for interstitial Y (3+), 4.07 eV for Y on S (4+, spin 1/2), 1.35 eV for S on Y (+) and 5.67 eV for Y on S (3+). Around the S vacancy (2+), its 5 nearest Y (at first 2.80 to 3.37 Å away) move about 0.25 Å outwards, and its nearest S (at first 3.10 Å away) moves about 0.5 Å inwards.", "n-type limit: −1.31 eV, counted from the conduction-band bottom into the gap, and so inside the band. Only with the Fermi level there would the Y vacancy (3−) cost nothing. This is in the growth that favours n-type doping most, with chemical potentials, counted from the elements at 0 K, of −2.62 eV for Y and −2.24 eV for S, in equilibrium with solid Y₁₅S₂₂ (structure by analogy). The limit depends on how stable solid Y₁₅S₂₂ really is, for which only a predicted structure was used.", "In that growth, with the Fermi level at the conduction-band bottom, the formation energies, in the order in which the acceptors would pin it, are 3.92 eV for the Y vacancy (3−), 7.09 eV for S on Y (3−), 5.34 eV for interstitial S (2−), 6.60 eV for S on Y (2−, spin 1/2), 5.30 eV for interstitial S (−, spin 1/2) and 6.14 eV for S on Y (−). Where a defect costs more at a greater charge, by these energies it never takes that charge with the Fermi level in the gap. Around the Y vacancy (3−), its 8 nearest S (at first 2.81 to 3.37 Å away) move about 0.1 Å outwards.", "S on Y (3+) and S on Y (2+) are left out, since each doesn't hold that charge here, and takes electrons from the valence band or from distant atoms. Y on S (+), the S vacancy (2−), the S vacancy (−), S on Y (5−), S on Y (4−) and Y on S (−) are left out, since each doesn't hold that charge here, and gives electrons to the conduction band or to distant atoms. Whether a defect holds a charge was tested only in PBEsol or r²SCAN, so a state that is left out might be held with the Fermi level between r²SCAN's band edge and HSE06's. Both limits lie beyond r²SCAN's own band edges, so such a state could pin the Fermi level sooner. A hole or an electron in a wide orbital that is made of a band's own states is taken to move with that band's edge from r²SCAN to HSE06. The formation energies above include that change, which is 0.16 eV for Y on S (3+). Far inside a band, a charge state that wasn't calculated can form first. So may one that the defect doesn't hold at the band's edge. Such a limit can therefore be too hopeful, by up to about 1 eV.", "The remaining notes are on the crystal's structure and ground state.", "The crystal lies 17 meV per atom above another structure of this formula, one built by analogy with a form of Tm₂S₃, in space group Ia-3.", "Another structure of this formula, a measured one (COD 4030479) in space group P2_1/m, lies 7 meV per atom below the crystal.", "At its size, the gap in r²SCAN is typically 20 to 40% too narrow, by our tests, and can be under half the real one."]}, "run_times": {"this_property": ["Our DFT code, r²SCAN single point (20 atoms, 24 k-points): 11 s on 4 vCPUs (Intel Xeon).", "Our DFT code, HSE06 single point (20 atoms, 32 k-points): 57 s on 32 vCPUs (Intel Xeon).", "Our DFT code, r²SCAN single point with band energies (20 atoms, 48 k-points, bands at 4 k-points): 18 s on 4 vCPUs (Intel Xeon).", "Our DFT code, r²SCAN DFPT Γ-point phonons, permittivity and Born charges with their ground state (20 atoms, 72 k-points, further k-points of its own for the field's response): 2.7 min on 16 vCPUs (AMD EPYC).", "pydefect, finite-size charge corrections, 80 runs: 1 to 5 s each on 4 vCPUs, summing to 3.5 min.", "Its runs, timed or not, include those on the perfect crystal, and any on an element, but not those behind its hull of competing phases."]}}